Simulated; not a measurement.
{"formula": "BaRu2As2", "space_group": "I4/mmm", "property": "band gap", "method": {"name": "HSE06, without phonons or spin–orbit coupling", "program": "dft", "known_error": "In our tests HSE06 closed several narrow gaps, of up to 0.3 eV, and an optical one of 0.75 eV. A zero can also be false where the real crystal has a lower symmetry."}, "values": {"band_gap_eV": 0.0}, "measured": ["Measured: band gap 0 eV (metallic, no gap).", "Measured: band gap 0 eV (a metal, no gap)."], "structure": {"cell": {"a": 4.163, "c": 12.394}, "sites": [["Ba", "2a", 0, 0, 0], ["Ru", "4d", 0, 0.5, 0.25], ["As", "4e", 0, 0, 0.349]], "relaxed_in": "r²SCAN", "starting_structure": "a calculated one from the Materials Project"}, "ground_state": {"method": "r²SCAN", "program": "dft", "energy_above_hull_meV_per_atom": 0, "band_gap_eV": 0.0, "magnetic_order": "none"}, "run_times": {"this_property": ["HSE06 single point with band energies (5 atoms, 147 k-points, bands at 4 k-points): 60 s on 16 vCPUs (AMD EPYC)."]}}